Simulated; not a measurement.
{"formula": "HfTi5N5", "space_group": "C2/m", "property": "phonon spectrum", "method": {"name": "harmonic phonons by finite displacements in r²SCAN", "program": "The DFT code for the forces and phonopy 4.13 for the interpolation, with our own scripts for the force constants and sums", "known_error": "In our tests on crystals that r²SCAN makes metals without moments, the entropy at 298 K was typically 2% from the measured one and at worst 13% too low (13 crystals), the highest optical frequency at Γ, without any longitudinal shift, typically 4% and at worst 14% (14), and the zone's boundary wasn't tested."}, "notes": ["The force constants are from frozen waves at 14 distinct wavevectors, on a superlattice that is at least 12 Å across.", "The k-mesh stands for a supercell 42 Å across, and not the 48 or more that we aim at in a metal, to keep within our limits on one calculation's memory and time.", "The electrons are smeared by 0.15 eV, which weakens any anomaly that comes from the Fermi surface.", "The sums over the modes are given whether or not the crystal survives to each temperature, and leave out anharmonicity, thermal expansion and the electrons' part.", "The k-points can move a metal's low modes far: in our tests a denser mesh raised one by half in one metal, and made a large imaginary one real in another.", "An instability that the Fermi surface causes between the calculated wavevectors could be missed, as could a weak one to a uniform strain.", "The Debye temperature is that of a Debye spectrum with the same mean frequency, and can lie far from the usual one, which rests on the sound waves.", "The dispersion's lines are in the reciprocal axes of the conventional cell, and run from Γ up to the wave that doubles the primitive cell. A point with * is interpolated, which is least sure for the lowest branches, and can make a real mode imaginary.", "Wavevectors q are in the reciprocal axes of the conventional cell.", "The values leave out spin–orbit coupling."], "values": {"has_imaginary_modes": false, "highest_frequency_cm-1": 711, "optical_frequencies_at_gamma_cm-1": [177, 181, 192, 221, 237, 248, 249, 250, 271, 273, 275, 277, 298, 315, 322, 436, 489, 490, 492, 503, 504, 508, 514, 528, 539, 614, 625, 636, 642, 663], "frequencies_at_zone_boundary_cm-1": {"q = (0, 0, 1/2)": [99, 103, 154, 155, 166, 201, 220, 234, 245, 252, 253, 270, 272, 276, 290, 295, 298, 305, 433, 485, 488, 488, 500, 504, 511, 520, 524, 535, 614, 625, 627, 642, 665], "q = (1/2, 1/2, 0)": [124, 130, 166, 192, 198, 201, 211, 215, 218, 220, 235, 267, 274, 283, 288, 308, 309, 348, 426, 491, 496, 498, 499, 510, 521, 524, 528, 538, 617, 628, 641, 655, 708], "q = (1, 0, 0)": [125, 128, 154, 163, 175, 204, 227, 232, 248, 250, 250, 271, 280, 282, 290, 296, 316, 318, 427, 487, 488, 492, 499, 500, 506, 517, 523, 529, 621, 624, 631, 641, 664], "q = (1, 0, 1/2)": [126, 133, 159, 190, 195, 206, 227, 232, 237, 243, 259, 262, 263, 268, 276, 290, 295, 311, 429, 488, 488, 489, 495, 501, 508, 509, 519, 538, 608, 623, 624, 644, 666], "q = (1/2, 1/2, 1/2)": [139, 144, 162, 167, 192, 207, 210, 214, 224, 231, 237, 253, 273, 285, 292, 306, 316, 325, 436, 484, 496, 504, 508, 513, 518, 524, 530, 537, 603, 618, 647, 663, 711]}, "dispersion_cm-1": {"(ζ, 0, 0)": {"ζ = 0": [0, 0, 0, 177, 181, 192, 221, 237, 248, 249, 249, 271, 273, 275, 277, 298, 315, 322, 436, 489, 490, 493, 503, 504, 508, 514, 528, 539, 613, 625, 636, 642, 663], "ζ = 1/2": [78, 85, 128, 166, 180, 193, 220, 235, 246, 249, 261, 273, 275, 279, 282, 297, 310, 327, 429, 486, 488, 490, 501, 504, 512, 518, 530, 531, 621, 623, 635, 642, 660], "ζ = 1": [125, 128, 154, 163, 175, 204, 227, 232, 248, 250, 250, 271, 280, 282, 290, 296, 316, 318, 427, 487, 488, 492, 499, 500, 506, 517, 523, 529, 621, 624, 631, 641, 664]}, "(0, ζ, 0)": {"ζ = 0": [0, 0, 0, 177, 181, 192, 221, 237, 248, 249, 249, 271, 273, 275, 277, 298, 315, 322, 436, 489, 490, 493, 503, 504, 508, 514, 528, 539, 613, 625, 636, 642, 663], "ζ = 1/2": [127, 134, 161, 192, 199, 205, 206, 212, 218, 224, 237, 257, 281, 281, 285, 312, 330, 333, 426, 493, 493, 499, 499, 511, 524, 524, 531, 536, 616, 627, 642, 658, 706], "ζ = 1": [125, 128, 154, 163, 175, 204, 227, 232, 248, 250, 250, 271, 280, 282, 290, 296, 316, 318, 427, 487, 488, 492, 499, 500, 506, 517, 523, 529, 621, 624, 631, 641, 664]}, "(0, 0, ζ)": {"ζ = 0": [0, 0, 0, 177, 181, 192, 221, 237, 248, 249, 249, 271, 273, 275, 277, 298, 315, 322, 436, 489, 490, 493, 503, 504, 508, 514, 528, 539, 613, 625, 636, 642, 663], "ζ = 1/4*": [62, 66, 108, 172, 176, 181, 227, 234, 244, 250, 255, 271, 272, 275, 288, 300, 307, 312, 434, 486, 488, 493, 497, 504, 513, 516, 527, 538, 616, 625, 630, 641, 664], "ζ = 1/2": [99, 103, 154, 155, 166, 201, 220, 234, 245, 252, 253, 270, 272, 276, 290, 295, 298, 305, 433, 485, 488, 488, 500, 504, 511, 520, 524, 535, 614, 625, 627, 642, 665]}}, "density_of_states": {"bin_width_cm-1": 40, "percent_of_modes": [0, 0, 2, 6, 7, 13, 12, 12, 2, 0, 3, 0, 19, 8, 0, 7, 7, 2]}, "mean_frequency_cm-1": 375, "mean_frequency_by_element_cm-1": {"Hf": 163, "Ti": 261, "N": 533}, "debye_temperature_of_the_mean_frequency_K": 720, "widest_gap_cm-1": 74, "branch_groups": [{"branches": 18, "range_cm-1": [0, 348], "kinetic_energy_percent": {"Ti": 79, "Hf": 16}}, {"branches": 1, "range_cm-1": [422, 436], "kinetic_energy_percent": {"N": 91}}, {"branches": 9, "range_cm-1": [481, 541], "kinetic_energy_percent": {"N": 94}}, {"branches": 5, "range_cm-1": [603, 711], "kinetic_energy_percent": {"N": 97}}], "zero_point_energy_meV_per_atom": 69.8, "vibrational_free_energy_meV_per_atom": {"50 K": 70, "100 K": 69, "200 K": 62, "298 K": 49, "600 K": -29, "1000 K": -187}, "vibrational_entropy_J_per_K_mol_atoms": {"50 K": 0.5, "100 K": 2.9, "200 K": 10.0, "298 K": 16.7, "600 K": 31.6, "1000 K": 43.7}, "isochoric_heat_capacity_J_per_K_mol_atoms": {"50 K": 1.4, "100 K": 6.4, "200 K": 14.4, "298 K": 18.7, "600 K": 23.1, "1000 K": 24.2}, "isochoric_specific_heat_at_298_K_J_per_g_K": 0.423, "mean_on_site_force_constant_N_per_m": {"Hf": 332, "Ti": 209, "N": 243}, "rms_displacement_along_one_axis_at_298_K_Å": {"Hf": 0.048, "Ti": 0.058, "N": 0.059}, "rms_displacement_along_one_axis_at_0_K_Å": {"Hf": 0.026, "Ti": 0.039, "N": 0.049}, "rms_displacement_by_axis_at_298_K_Å": {"Hf": {"a": 0.047, "b": 0.047, "c": 0.049}, "Ti": {"a": 0.057, "b": 0.06, "c": 0.056}, "N": {"a": 0.059, "b": 0.06, "c": 0.059}}}, "structure": {"cell": {"a": 9.59, "b": 4.314, "c": 6.043, "beta": 108.58}, "sites": [["Hf", "2a", 0, 0, 0], ["Ti", "2c", 0, 0, 0.5], ["Ti", "4i", 0.3232, 0, 0.6661], ["Ti", "4i", 0.3276, 0, 0.1605], ["N", "2b", 0, 0.5, 0], ["N", "4i", 0.1683, 0, 0.8297], ["N", "4i", 0.1685, 0, 0.3399]], "relaxed_in": "r²SCAN", "starting_structure": "a calculated one from the Alexandria database"}, "ground_state": {"method": "r²SCAN", "program": "dft", "energy_above_hull_meV_per_atom": 36, "magnetic_order": "none"}, "notes_on_the_results": {"notes": ["The zone's boundary is listed only where a wave doubles the cell. The softest mode there has 67% of its kinetic energy on Hf and 24% on Ti, and moves the atoms mostly along b. Hf moves furthest."]}, "run_times": {"this_property": ["r²SCAN single point, 212 runs (spin-polarised): from 13 s (11 atoms, 512 k-points) to 36 min (44 atoms, 128 k-points) on 16 vCPUs, summing to 23 h.", "phonopy, phonon spectrum and thermal properties from given force constants (11 atoms): 3 s on 4 vCPUs (Intel Xeon).", "phonopy, phonon density of states from given force constants (11 atoms): 2 s on 4 vCPUs (Intel Xeon).", "phonopy, phonon dispersion from given force constants (11 atoms): 1 s on 4 vCPUs (Intel Xeon).", "Together these used 372 vCPU-hours."]}}